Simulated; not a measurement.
{"formula": "LiTlNpSe3", "space_group": "Cmcm", "property": "Bader charges", "method": {"name": "r²SCAN+rVV10, with Bader's analysis of the density", "program": "our DFT code", "known_error": "In our tests on over 100 crystals, our DFT code's and VASP's mean charges of an element differed by 0.01 e in the median, and by about 0.3 e at most, in perchlorates, where our DFT code's match a calculation with all the electrons."}, "notes": ["Sites are numbered by element in the order of the structure's list, and are given only where an element's atoms differ by 0.05 e or more.", "A Bader charge is not an oxidation state: in a salt it's usually smaller, and in an alloy it also counts how the atoms share the space.", "Our own script averages the atoms' charges, and gives any maximum of the density on a bond between two like atoms of a non-metal or metalloid to those atoms.", "The values leave out spin–orbit coupling.", "The remaining notes are on the crystal's structure and ground state.", "A partly filled 5f shell has several states in r²SCAN, and a calculation can end in one that is up to 0.1 eV per atom above the lowest, with another gap and another ranking of the magnetic orders.", "The ground state's moments on neptunium are the spins alone, without the orbital moments that spin–orbit coupling brings. The real moments on neptunium, and their order, may be quite different, or they may vanish.", "r²SCAN puts the filled 5f levels of neptunium too high and the empty ones too low, so the real gap may be much wider than r²SCAN's. The ground state leaves out spin–orbit coupling, which may narrow or close its gap.", "r²SCAN+rVV10 can choose the wrong magnetic order, or give one to a crystal that really has none."], "caution": "The crystal's structure or ground state is in some doubt; see the notes after the results.", "values": {"mean_charges_e": {"Li": 0.87, "Tl": 0.61, "Np": 1.89, "Se": -1.12}, "charges_of_unlike_sites_e": {"Se1": -1.19, "Se2": -1.09}, "mean_basin_volumes_Å3": {"Li": 3.5, "Tl": 30.7, "Np": 20.4, "Se": 34.6}}, "structure": {"cell": {"a": 4.198, "b": 13.794, "c": 10.937}, "sites": [["Li", "4c", 0, 0.4539, 0.25], ["Tl", "4c", 0, 0.7366, 0.25], ["Np", "4a", 0, 0, 0], ["Se", "4c", 0, 0.0575, 0.25], ["Se", "8f", 0, 0.3682, 0.0481]], "relaxed_in": "r²SCAN+rVV10", "starting_structure": "a calculated one from the Open Quantum Materials Database"}, "ground_state": {"method": "r²SCAN+rVV10", "program": "our DFT code", "energy_above_hull_meV_per_atom": 16, "magnetic_order": "ferromagnetic", "kind_of_order_is_decided_in_this_method": false}, "notes_on_the_results": {"notes": ["The remaining notes are on the crystal's structure and ground state.", "The magnetic order is undecided, since the states that were compared may fill their orbitals differently."]}, "run_times": {"this_property": ["Our DFT code, r²SCAN+rVV10 single point with Bader charges (12 atoms, 144 k-points, spin-polarised): 4.8 min on 16 vCPUs (Intel Xeon)."]}}